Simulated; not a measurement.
{"formula": "PrAlO3", "space_group": "Pm-3m", "property": "Seebeck coefficient against doping and temperature", "of": {"carriers": "electrons"}, "method": {"name": "Boltzmann equation at a constant relaxation time, on r²SCAN's bands with spin–orbit coupling", "program": "VASP 6.6.1 and BoltzTraP2 26.3.1", "known_error": "In our only tests with gaps over 1 eV in r²SCAN, on three oxides and TiCoSb, whose gaps reach 2.2 eV, it fell short of all 14 measured coefficients, typically by a third."}, "notes": ["The bands are VASP's, with its own PAW files, since our DFT code can't give spin–orbit coupling with the PAW files that we made to hold 4f in the core. So their gap without the coupling can differ from the ground state's.", "BoltzTraP2 interpolated the bands from 92 k-points that symmetry leaves distinct, and misses further points near the edges by about 1 meV.", "Each mass is that of one parabolic band with as many electrons and the same conductivity or Seebeck coefficient.", "While one sign of carrier conducts, the coefficient depends on how the relaxation time changes with energy, and not on its length. The second set of values has scattering in proportion to the density of states, which in doped crystals missed measurements by more, nearly always falling short, and sometimes had the wrong sign.", "The highest power factor is sought among the dopings of 10¹⁷ to 10²¹ per cm³ that give the coefficient the carriers' own sign, and leave the Fermi level within 0.5 eV of the gap.", "Doping only moves the Fermi level in the static crystal's bands, which is crude at 10²¹ per cm³. Phonon drag and polarons are left out, and whether the crystal can be so doped or so heated isn't calculated.", "The remaining notes are on the crystal's structure and ground state.", "A real form can lie above another if it is made at high pressure or temperature. DFT can also misrank two forms, as r²SCAN puts rutile above anatase, and hcp Co above bcc.", "Pr is calculated as trivalent, with its 4f electrons held in the core, so their moment and levels are left out. Its PAW file is pslibrary's, regenerated with an added f projector that was set by agreement with VASP.", "Pr's filled 4f level can really lie above the anions' bands, and narrow the gap greatly.", "The gap in r²SCAN is usually too narrow, unless a real 4f level lies inside it."], "structure": {"cell": {"a": 3.765}, "sites": [["Pr", "1a", 0, 0, 0], ["Al", "1b", 0.5, 0.5, 0.5], ["O", "3c", 0, 0.5, 0.5]], "relaxed_in": "r²SCAN", "starting_structure": "a calculated one from the Materials Project"}, "values": {"net_doping_per_cm3": [1e+18, 1e+19, 1e+20, 1e+21], "seebeck_coefficient_microvolt_per_K": {"300 K": [-440, -247, -88, -22], "600 K": [-530, -334, -152, -43], "900 K": [-584, -387, -199, -64]}, "seebeck_coefficient_with_scattering_by_density_of_states_microvolt_per_K": {"300 K": [-390, -202, -59, -10], "600 K": [-481, -286, -112, -21], "900 K": [-534, -337, -152, -33]}, "conductivity_over_relaxation_time_1e18_per_ohm_m_s": {"300 K": [0.067, 0.67, 6.5, 54], "600 K": [0.065, 0.65, 6.3, 54], "900 K": [0.063, 0.63, 6.2, 54]}, "fermi_level_above_the_conduction_band_bottom_eV": {"300 K": [-0.07, 0.0, 0.11, 0.49], "600 K": [-0.19, -0.07, 0.09, 0.49], "900 K": [-0.33, -0.15, 0.06, 0.48]}, "conductivity_mass_in_electron_masses": {"300 K": [0.42, 0.42, 0.44, 0.52], "600 K": [0.43, 0.44, 0.45, 0.52], "900 K": [0.45, 0.45, 0.46, 0.53]}, "seebeck_mass_in_electron_masses": {"300 K": [0.66, 0.66, 0.67, 0.72], "600 K": [0.67, 0.67, 0.67, 0.72], "900 K": [0.67, 0.68, 0.68, 0.72]}, "highest_power_factor_over_relaxation_time_1e10_W_per_m_K2_s": {"300 K": 5.4, "600 K": 15, "900 K": 27}, "doping_at_that_power_factor_per_cm3": {"300 K": 5e+19, "600 K": 1e+20, "900 K": 3e+20}, "seebeck_coefficient_at_that_power_factor_microvolt_per_K": {"300 K": -130, "600 K": -132, "900 K": -134}, "gap_of_these_bands_eV": 3.41}, "ground_state": {"method": "r²SCAN", "program": "our DFT code", "energy_above_hull_meV_per_atom": 12, "magnetic_order_without_4f_moments": "none"}, "notes_on_the_results": {"notes": ["The bands have a gap of 3.41 eV, against a gap of 3.42 eV without spin–orbit coupling. The 4f electrons of Pr are held in the core. That leaves out their moments, which would scatter the carriers, and their levels, which may lie in the gap and trap them.", "Within 0.3 eV of their bottom, the conduction bands have minima at Γ (one valley, shared by 2 bands).", "The remaining notes are on the crystal's structure and ground state.", "The crystal lies 12 meV per atom above another structure of this formula, one from the Materials Project in space group R-3c."]}, "run_times": {"this_property": ["VASP, r²SCAN single point, 2 runs (5 atoms): 14 s (5×5×5 k-mesh, light settings) and 31 s (500 k-points) on 4 vCPUs (Intel Xeon).", "VASP, r²SCAN single point with band energies (5 atoms, 256 k-points, bands at 99 k-points): 48 s on 4 vCPUs (Intel Xeon).", "VASP, r²SCAN+SOC single point with band energies, 3 runs (5 atoms, 256 k-points): from 2.1 min (bands at 17 k-points) to 3.6 min (bands at 75 k-points) on 4 vCPUs (Intel Xeon), summing to 8.7 min.", "BoltzTraP2, band interpolation and Boltzmann transport (5 atoms, 5 bands, 92 irreducible k-points): 6 s on 4 vCPUs (Intel Xeon).", "BoltzTraP2, band interpolation and search for valleys (5 atoms, 5 bands, 92 irreducible k-points): 3 s on 4 vCPUs (Intel Xeon).", "Together these used 42 vCPU-minutes."]}}